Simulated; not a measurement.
{"formula": "Nb4InC2P", "space_group": "P-6m2", "property": "Bader charges", "method": {"name": "r²SCAN, with Bader's analysis of the density", "program": "our DFT code", "known_error": "In our tests on over 100 crystals, our DFT code's and VASP's mean charges of an element differed by 0.01 e in the median, and by about 0.3 e at most, in perchlorates, where our DFT code's match a calculation with all the electrons."}, "notes": ["Sites are numbered by element in the order of the structure's list, and are given only where an element's atoms differ by 0.05 e or more.", "A Bader charge is not an oxidation state: in a salt it's usually smaller, and in an alloy it also counts how the atoms share the space.", "Our own script averages the atoms' charges, and gives any maximum of the density on a bond between two like atoms of a non-metal or metalloid to those atoms.", "Electrons between the atoms, as in an electride, count as an atom's unless the density has a maximum there."], "values": {"mean_charges_e": {"Nb": 1.39, "In": -0.54, "C": -1.87, "P": -1.26}, "charges_of_unlike_sites_e": {"Nb1": 1.53, "Nb2": 1.25}, "mean_basin_volumes_Å3": {"Nb": 13.3, "In": 23.9, "C": 11.7, "P": 18.0}}, "structure": {"cell": {"a": 3.248, "c": 12.953}, "sites": [["Nb", "2g", 0, 0, 0.3664], ["Nb", "2h", "1/3", "2/3", 0.1856], ["In", "1a", 0, 0, 0], ["C", "2i", "2/3", "1/3", 0.2711], ["P", "1d", "1/3", "2/3", 0.5]], "relaxed_in": "r²SCAN", "starting_structure": "a calculated one from the Open Quantum Materials Database"}, "ground_state": {"method": "r²SCAN", "program": "our DFT code", "energy_above_hull_meV_per_atom": 8, "magnetic_order": "none"}, "run_times": {"this_property": ["Our DFT code, r²SCAN single point with Bader charges (8 atoms, 900 k-points): 24 s on 4 vCPUs (AMD EPYC)."]}}